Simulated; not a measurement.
{"material": "amorphous Ge₄₂Sb₂₇Te₃₁", "family": "infrared chalcogenide glasses", "design": {"base": "Ge", "second": "Te", "second_percent": 31, "third": "Sb", "third_percent": 27, "fourth": null, "fourth_percent": 0}, "nominal_atomic_percent": {"Ge": 42.0, "Sb": 27.0, "Te": 31.0}, "method": "One cell of this glass, which learned potentials quenched from the melt and DFT then relaxed. One cell's values scatter about the glass's. The melts were cooled under a load, which was chosen to bring six trial glasses near their measured densities. So fast a quench leaves more disorder than a real glass has, and the composition may really crystallise or unmix. VASP then calculated the cells in r²SCAN+rVV10 at one k-point, without spin. A cell counts as relaxed if no force is over 0.15 eV/Å. A learned potential proposes how the ions follow a strain or a field, and directions in which it slides are pinned. That can leave one cell's modulus a fifth too high. The moduli are Voigt's averages, an upper bound. Neighbours are counted within 0.4 Å of the sum of their covalent radii but not across four-membered rings, and their means are over the atoms. The mean bond length averages each kind of bond's median. The formation energy is from the elements' crystals and molecules, whose runs had their own cutoff and k-meshes, with no correction. The electrons' responses are plain r²SCAN's. The spectrum is of independent electrons on a finer mesh, with the empty bands raised by HSE06's shift. Tauc's line is fitted where α is 100,000 to 400,000 per cm. The index is at 1550 nm, from that spectrum alone. The index leaves out the defects' absorption, below the Tauc gap or under 0.25 eV in r²SCAN. A nearly gapless cell's index can be a fifth from the others'.", "check_against_measurements": {"summary": "Against measurements on chalcogenide films and glasses, this method's mean error, and its root-mean-square error in a change, were: density 3% low and 4% (32 cases, and 1 with no value); Young's modulus 14% low and 20% (32 cases); index 7% high and 11% (18 cases); dielectric constant κ 4% high and 24% (8 cases, and 2 with no value); Tauc gap 22% low and 29% (27 cases). Over amorphous materials of all sorts, they were 1% high and 2% for 50 bond lengths, and 1% high and 13% for 53 coordination numbers. Between like materials the Tauc gap did no better than predicting no change. There were too few cases to judge dielectric constant κ. No formation energy or thermal conductivity was compared.", "properties": {"density": {"bar": "met", "least_change_taken_as_resolved": "10%"}, "Young's modulus": {"bar": "missed, with an error in a change of 20%, against a bar of 13% and 44% for predicting no change", "least_change_taken_as_resolved": "22%"}, "refractive index": {"bar": "missed, with an error in a change of 11%, against a bar of 3.5% and 22% for predicting no change", "least_change_taken_as_resolved": "13%"}, "mean bond length": {"bar": "missed, with an error in a change of 2.7% among films, against a bar of 2% and 22% for predicting no change", "least_change_taken_as_resolved": "4%"}, "mean coordination number": {"bar": "missed, with an error in a change of 13% (15% among films), against a bar of 10% and 69% for predicting no change", "least_change_taken_as_resolved": "17%"}}, "failed": {"Tauc gap, between like materials": "an error in a change of 29%, against a bar of 9% and 24% for predicting no change"}}, "doubts": ["Its gap in r²SCAN is under 0.25 eV on the spectrum's finer mesh, and defect levels often inflate such a cell's ε∞, which here is 25.6."], "atoms_in_the_cell": {"Ge": 41, "Sb": 26, "Te": 30}, "density_g_per_cm3": 5.704, "youngs_modulus_gpa": 32.693, "mean_coordination": 3.134, "mean_bond_length_angstrom": 2.692, "formation_energy_ev_per_atom": 0.096, "refractive_index": 5.318, "tauc_gap_ev": 0.343, "bulk_modulus_gpa": 25.079, "shear_modulus_gpa": 12.743, "electronic_dielectric_constant": 25.563, "hse06_gap_between_levels_at_gamma_ev": 0.513, "failures": [], "structure_from_the_learned_potential": {"cubic_cell_side_angstrom": 14.266, "positions_angstrom": {"Ge": [[5.583, 9.925, 13.097], [2.713, 11.793, 4.807], [12.567, 4.504, 0.449], [11.452, 3.384, 12.711], [5.325, 4.424, 2.297], [10.582, 9.043, 2.321], [9.475, 1.369, 5.947], [11.662, 3.931, 8.894], [3.069, 3.303, 2.14], [0.43, 6.412, 3.339], [4.753, 3.726, 12.742], [12.071, 12.409, 11.434], [2.66, 3.285, 13.977], [8.474, 11.608, 10.991], [14.026, 10.213, 2.81], [10.808, 3.408, 6.287], [6.987, 1.351, 6.545], [1.372, 3.251, 5.756], [5.475, 6.278, 3.872], [0.579, 14.23, 2.153], [10.052, 6.807, 12.354], [7.815, 7.068, 3.492], [11.255, 8.326, 4.605], [5.32, 3.116, 7.067], [6.864, 11.338, 2.627], [8.048, 9.062, 2.023], [3.675, 14.183, 4.817], [1.015, 3.984, 3.372], [4.74, 5.27, 6.026], [7.747, 4.152, 10.803], [3.308, 1.809, 6.355], [10.265, 5.995, 8.541], [11.318, 4.239, 4.019], [3.491, 8.605, 12.814], [0.616, 10.084, 5.146], [1.577, 6.214, 10.853], [4.141, 8.545, 8.959], [2.674, 0.53, 8.398], [4.436, 1.092, 10.044], [9.241, 10.545, 13.027], [12.567, 6.288, 4.551]], "Sb": [[8.335, 12.133, 7.203], [13.014, 2.806, 2.477], [4.978, 3.732, 9.929], [8.89, 7.973, 5.769], [11.738, 7.182, 0.63], [5.759, 5.676, 0.006], [12.081, 8.066, 8.506], [11.841, 11.35, 1.775], [9.278, 5.026, 2.386], [12.396, 10.007, 6.323], [13.506, 1.709, 6.554], [10.092, 0.485, 13.559], [5.856, 11.772, 11.163], [3.986, 8.369, 3.065], [0.134, 0.843, 9.237], [4.193, 14.184, 12.462], [3.137, 6.826, 0.51], [0.141, 8.075, 1.245], [7.797, 8.411, 13.695], [5.342, 10.953, 8.449], [1.969, 7.733, 4.998], [11.431, 12.517, 4.447], [2.234, 5.484, 7.05], [13.946, 12.186, 9.523], [9.894, 13.832, 10.804], [1.068, 9.239, 11.687]], "Te": [[1.729, 11.722, 1.955], [8.273, 6.698, 10.133], [4.913, 11.489, 0.714], [3.275, 0.688, 2.319], [5.732, 7.284, 7.335], [1.492, 8.532, 8.887], [6.086, 1.633, 13.6], [9.884, 0.454, 3.499], [6.272, 13.886, 4.704], [2.847, 12.176, 7.804], [7.394, 2.974, 3.03], [0.808, 5.097, 13.594], [12.315, 5.532, 11.22], [1.867, 3.866, 9.625], [8.726, 5.115, 6.55], [5.147, 10.415, 4.74], [8.966, 10.896, 4.774], [8.944, 4.412, 13.26], [13.337, 5.972, 7.058], [0.083, 13.784, 4.888], [6.6, 0.096, 8.928], [8.891, 12.443, 0.535], [11.734, 9.96, 12.49], [12.766, 13.951, 13.436], [1.543, 12.021, 11.634], [9.418, 2.602, 9.572], [9.253, 10.129, 8.984], [4.387, 6.898, 11.057], [1.623, 1.138, 13.052], [10.684, 13.808, 7.425]]}}, "structure_relaxed_by_dft": {"cubic_cell_side_angstrom": 14.265, "positions_angstrom": {"Ge": [[5.65, 9.893, 13.138], [2.751, 11.759, 4.78], [12.641, 4.647, 0.329], [12.241, 3.649, 12.161], [5.292, 4.323, 2.48], [10.61, 8.971, 2.284], [9.479, 1.321, 5.902], [11.544, 3.746, 8.805], [3.064, 3.246, 2.169], [0.444, 6.357, 3.394], [4.816, 3.808, 12.62], [11.962, 12.69, 11.499], [2.782, 3.242, 13.961], [8.495, 11.531, 10.967], [14.109, 10.164, 3.093], [10.763, 3.413, 6.302], [6.988, 1.316, 6.48], [1.315, 3.244, 5.744], [5.49, 6.221, 4.004], [0.636, 0.006, 2.054], [10.081, 6.761, 12.347], [7.805, 7.004, 3.552], [11.187, 8.23, 4.564], [5.227, 3.056, 6.901], [6.941, 11.294, 2.597], [8.05, 8.964, 2.026], [3.726, 14.136, 4.738], [0.97, 3.914, 3.361], [4.732, 5.355, 6.16], [7.7, 4.04, 11.0], [3.227, 1.746, 6.249], [10.261, 5.986, 8.683], [11.323, 4.233, 3.998], [3.563, 8.591, 12.878], [0.637, 10.063, 5.531], [1.324, 6.283, 10.937], [4.018, 8.61, 9.141], [2.577, 0.461, 8.289], [4.336, 0.99, 9.96], [9.294, 10.447, 13.015], [12.576, 6.248, 4.589]], "Sb": [[8.306, 12.039, 7.132], [12.936, 2.816, 2.361], [4.895, 3.577, 9.621], [8.866, 7.862, 5.809], [11.952, 7.379, 0.463], [5.82, 5.544, 0.182], [11.964, 8.232, 8.557], [12.014, 11.276, 1.831], [9.2, 4.985, 2.392], [12.297, 9.954, 6.233], [13.448, 1.685, 6.484], [9.612, 0.467, 13.616], [5.856, 11.711, 11.155], [4.049, 8.326, 3.237], [0.06, 0.921, 9.187], [4.172, 14.138, 12.441], [3.232, 6.849, 0.641], [0.309, 8.125, 1.411], [7.838, 8.29, 13.718], [5.189, 11.01, 8.437], [1.955, 7.698, 5.083], [11.537, 12.55, 4.44], [2.175, 5.491, 7.064], [13.722, 12.332, 9.496], [9.675, 13.897, 10.794], [1.094, 9.327, 11.882]], "Te": [[1.663, 11.713, 1.898], [8.227, 6.629, 10.304], [5.018, 11.61, 0.654], [3.353, 0.65, 2.243], [5.587, 7.549, 7.36], [1.337, 8.66, 9.002], [6.121, 1.595, 13.502], [10.006, 0.512, 3.394], [6.353, 13.894, 4.568], [2.595, 12.115, 7.768], [7.424, 2.868, 3.109], [1.016, 5.173, 13.632], [12.654, 6.191, 11.072], [1.931, 3.869, 9.753], [8.625, 5.122, 6.682], [5.252, 10.427, 4.729], [9.062, 10.922, 4.693], [9.659, 4.08, 13.064], [13.258, 5.984, 7.134], [0.218, 13.851, 4.866], [6.467, 14.183, 8.82], [9.053, 12.264, 0.632], [11.855, 10.153, 12.46], [12.467, 0.186, 13.402], [1.447, 12.096, 11.556], [9.032, 2.641, 9.23], [9.139, 9.964, 8.939], [4.351, 6.833, 11.12], [1.574, 1.061, 13.178], [10.58, 13.729, 7.473]]}}, "run_times": ["melt and quench on a learned NEP in LAMMPS, and an anneal on PET-MAD-S 1.6, 6 runs (97 to 103 atoms): 805 to 1,559 s each on 4 vCPUs (AMD EPYC, Intel Xeon).", "r²SCAN+rVV10 relaxation in VASP, 6 runs (97 to 103 atoms): 514 to 2,310 s each on 16 vCPUs (AMD EPYC, Intel Xeon).", "r²SCAN response to a field in VASP, with no result, 3 runs: 76 to 208 s each on 16 vCPUs (AMD EPYC).", "r²SCAN+rVV10 elastic constants in VASP, 6 runs (97 to 103 atoms): 733 to 1,131 s each on 16 vCPUs (AMD EPYC, Intel Xeon).", "HSE06 levels in VASP, 4 runs (97 to 103 atoms): 133 to 172 s each on 16 vCPUs (AMD EPYC, Intel Xeon).", "r²SCAN optical spectrum in VASP, 4 runs (97 to 103 atoms): 326 to 667 s each on 16 vCPUs (AMD EPYC, Intel Xeon).", "r²SCAN response to a field in VASP (97 atoms): 1,702 s on 16 vCPUs (Intel Xeon).", "r²SCAN+rVV10 force constants in VASP (97 atoms): 539 s on 16 vCPUs (AMD EPYC)."]}